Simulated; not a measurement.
{"subject": "Diffusion of one Ag adatom on Ag(111) under 3% of biaxial tension", "series": ["Adatoms on Ag(111) under 3% of biaxial tension, in which the adatom changes", "Ag adatoms on Ag(111), under strain, in which the biaxial strain changes"], "substrate": "The cell has Ag₆₄ and one adatom, in 11.88 × 11.88 Å at 60°, and is 22.6 Å high. It was cut from the fcc crystal (a = 4.077 Å in r²SCAN+rVV10), with close-packed rows along x, and its lowest 32 atoms are held. The clean slab was relaxed in each semilocal method, also from one random shake, which found nothing lower by over 0.02 eV. No other reconstruction was tried, whatever the real face does.", "method": {"r²SCAN+rVV10": "Plane-wave PAW in the DFT code, with a cutoff of 450 eV (the middle of a smooth one), 3 × 3 k-points centred on Γ, Gaussian smearing of 0.15 eV extrapolated to zero, and a dipole correction. Sites and saddles were run without spin, unless a test of each found a lower magnetic state. Each site and saddle is converged to 0.03 eV/Å on DFT's own forces, and each saddle's DFT curvature along its path is negative or nearly zero, unless a doubt says otherwise. Forces had an SCF tolerance of 1e-6 eV an atom, which is looser than the default. Each energy had the default, and the program's search for lower electronic states.", "PBEsol": "Converged in the same way at its own lattice constant (-0.6%), with a cutoff of 420 eV. Its points began at r²SCAN+rVV10's, and it had no search of its own for other sites or paths.", "RPBE": "Converged in the same way at its own lattice constant (+3.3%), with a cutoff of 420 eV. Its points began at r²SCAN+rVV10's, and it had no search of its own for other sites or paths.", "search": "The learned potential PET-MAD-S v1.6.0, corrected to this case's 9 r²SCAN+rVV10 points, proposed the structures. From 6 unlike places it found 2 sites and traced 1 path between sites, and 4 exchanges with one surface atom, of which DFT followed the lowest if it came within about 0.6 eV of the hops. Every energy here is DFT's, but which sites a saddle joins, and the stability of each point in other directions, rest on that corrected potential.", "left_out": "The energies have no zero-point or thermal part, and no spin–orbit coupling. The cell is neutral, and the surface has no defects but those named."}, "known_errors": ["No measurement on a strained, capped, alloyed or partly covered metal was compared. Against 87 measured barriers on flat faces, mostly of metals, r²SCAN+rVV10's median error is 26% (0.08 eV), more often too high than too low, which misses our mark of 20%. Between cases that share an adatom or a substrate and differ by over 0.1 eV, it has the right order in 169 of 186 pairs, with a mean error of 47% of the mean difference. The measurements have errors too, and those of different laboratories sometimes differ severalfold. On the 67 that all three have, the median errors are 25% in r²SCAN+rVV10, 26% in PBEsol and 19% in RPBE.", "Against 26 measured adsorption energies of metal atoms, nearly all on metals, r²SCAN+rVV10's median error is 26% (0.53 eV; always guessing the measured median gives 15%), and it binds too strongly in 21. That misses our mark of 10%.", "A harder search from other starts, begun on another potential, was made for 24 random cases of this sort. It changed none of 31 barriers by over 0.03 eV, and 2 more had a value in only one of the searches. Rearranged structures are only met by chance, and it met one over 0.1 eV below the usual search's lowest in 1 of those cases. In one its lowest site was 1.6 eV (20%) higher.", "In 15 random cases on flat metals, two more layers with a finer k-mesh and more vacuum changed barriers by a mean of 0.01 eV (2% of their mean size) and at most 0.03 eV, and adsorption energies by a mean of 0.04 eV (1% or less of their mean size) and at most 0.14 eV. In 1 case the larger cell gave no barrier. In one more the two cells' lowest sites were unlike structures, 2.8 eV apart.", "In 11 random cases on flat metals, a wider cell changed barriers by a mean of 0.01 eV (3% of their mean size) and at most 0.07 eV, and adsorption energies by a mean of 0.04 eV (1% of their mean size) and at most 0.11 eV. In one more the two cells' lowest sites were unlike structures, 1.1 eV apart."], "meanings": "An adsorption energy is from the clean slab and the free atom, and is negative where the atom binds. A barrier for hopping is the highest saddle on the lowest route that was found from the adatom's lowest site to a copy of it, less that site's energy. A structure counts as rearranged, and not as a site, if an atom of the slab has left its place, or if the adatom lies over 2 Å below where it would touch the slab from above (by covalent radii).", "energies_eV": {"barrier for hopping, in the easiest direction": {"r²SCAN+rVV10": 0.067, "PBEsol": 0.074, "RPBE": 0.06}, "adsorption energy": {"r²SCAN+rVV10": -2.413, "PBEsol": -2.314, "RPBE": -1.568}}, "agreement_between_methods": ["The barrier for hopping spans 0.014 eV among these 3 methods, or 21% of their mean size.", "The adsorption energy spans 0.845 eV among these 3 methods, or 40% of their mean size.", "They agree on the sign of each energy that more than one of them gives."], "rates_per_second": {"about": "At 25, 100, 250 and 400 °C, for crossing one copy of that saddle from the site that its barrier counts from, by transition-state theory with no tunnelling or recrossing. Every method takes r²SCAN+rVV10's prefactors, which treat the adatom alone, on a held slab, as a quantum harmonic oscillator. The prefactors haven't been checked against measurements, and an error of 0.1 eV in a barrier changes a rate 49-fold at 25 °C and 5.6-fold at 400 °C.", "hopping, in the easiest direction": {"prefactor": "1.4e12, 1.4e12, 1.4e12, 1.4e12 (from vibrations of 1.9, 1.9 and 3.6 THz at the site, and 2.6 and 3.7 THz across the saddle)", "note": "The barrier is under 3 kT from 25 °C in r²SCAN+rVV10, PBEsol and RPBE. The motion is then no longer by separate hops, and the rate is only a scale.", "r²SCAN+rVV10": "1.0e11, 1.8e11, 3.2e11, 4.4e11", "PBEsol": "7.9e10, 1.4e11, 2.7e11, 3.9e11", "RPBE": "1.4e11, 2.2e11, 3.7e11, 5.0e11", "fastest_over_slowest": "1.7, 1.5, 1.4, 1.3"}}, "routes_in_r²SCAN+rVV10": {"barrier for hopping, in the easiest direction": "Routes of this height span the whole plane. On the corrected potential one of them has 2 moves, of 1.7 and 1.7 Å, and advances by (1.5, 2.6) Å."}, "sites_and_saddles_in_r²SCAN+rVV10": {"lowest site": {"place": "an fcc hollow (above no atom of the second layer)", "nearest_neighbours_A": "3 Ag at 2.71", "height_over_the_clean_slab's_outermost_atom_A": 2.05, "most_displaced_atom_of_the_slab": "Ag, by 0.06 Å", "adatom's_Bader_charge_e": -0.01, "adatom's_Hirshfeld_moment_muB": 0.0, "change_in_the_work_function_eV": -0.16, "atoms_around_the_adatom_A": "Ag 0.00 0.00 0.00; Ag 1.54 -0.89 -2.04; Ag 0.00 1.78 -2.04; Ag -1.54 -0.89 -2.04; Ag 2.96 1.71 -2.03; Ag 0.00 -3.42 -2.03; Ag -2.96 1.71 -2.03"}, "saddle of the hop": {"energy_over_the_lowest_site_eV": 0.067, "place": "a bridge", "nearest_neighbours_A": "2 Ag at 2.65, 1 Ag at 3.11, 1 Ag at 3.15", "height_over_the_clean_slab's_outermost_atom_A": 2.02, "most_displaced_atom_of_the_slab": "Ag, by 0.16 Å", "adatom's_Bader_charge_e": -0.01, "adatom's_Hirshfeld_moment_muB": 0.0, "change_in_the_work_function_eV": -0.15, "adatom's_rough_share_of_the_motion_along_the_path": 0.95, "atoms_around_the_adatom_A": "Ag 0.00 0.00 0.00; Ag 0.80 -1.43 -2.08; Ag -0.84 1.41 -2.08; Ag 2.11 1.22 -1.93; Ag -2.15 -1.24 -1.93; Ag 0.71 0.41 -4.30; Ag 0.73 3.88 -2.02"}, "other site 1": {"energy_over_the_lowest_site_eV": 0.008, "place": "an hcp hollow (above an atom of the second layer)", "nearest_neighbours_A": "3 Ag at 2.71", "height_over_the_clean_slab's_outermost_atom_A": 2.06, "most_displaced_atom_of_the_slab": "Ag, by 0.06 Å", "adatom's_Bader_charge_e": -0.01, "adatom's_Hirshfeld_moment_muB": 0.0, "change_in_the_work_function_eV": -0.16, "atoms_around_the_adatom_A": "Ag 0.00 0.00 0.00; Ag 0.00 -1.77 -2.06; Ag 1.53 0.89 -2.06; Ag -1.53 0.89 -2.06; Ag 2.96 -1.71 -2.04; Ag -2.97 -1.71 -2.05; Ag 0.00 3.43 -2.05"}}, "clean_surface": {"work_function_eV": {"r²SCAN+rVV10": 4.41, "PBEsol": 4.49, "RPBE": 4.13}, "top_layer's_d_band_centre_from_the_Fermi_level_eV": {"r²SCAN+rVV10": {"Ag": -4.35}}}, "free_atom": {"moment_muB": {"r²SCAN+rVV10": 1.0, "PBEsol": 1.0, "RPBE": 1.0}}, "run_times": ["r²SCAN+rVV10 relaxation of a bulk metal in the DFT code (1 atoms): 8 s on 8 vCPUs (AMD EPYC).", "r²SCAN+rVV10 relaxation of a clean slab (64 atoms): 330 s on 16 vCPUs (AMD EPYC).", "search for sites and paths on the learned potential PET-MAD-S v1.6.0 (65 atoms): 226 s on 8 vCPUs (AMD EPYC).", "r²SCAN+rVV10 single points that steer the search in the DFT code, 2 runs (65 atoms): 68 to 551 s each on 16 vCPUs (Intel Xeon).", "search for sites and paths on the learned potential PET-MAD-S v1.6.0, corrected to the DFT points so far, 2 runs (65 atoms): 110 to 163 s each on 8 vCPUs (AMD EPYC).", "r²SCAN+rVV10 points that settle a minimum, and its search for lower states, in the DFT code, 2 runs (65 atoms): 511 to 1,126 s each on 16 vCPUs (Intel Xeon, Intel Xeon 6975P-C).", "r²SCAN+rVV10 points that settle a saddle, and its search for lower states, in the DFT code (65 atoms): 529 s on 16 vCPUs (AMD EPYC).", "r²SCAN+rVV10 single point of a clean slab, with the search for lower states, in the DFT code (64 atoms): 1,107 s on 16 vCPUs (Intel Xeon).", "r²SCAN+rVV10 states of a free atom in the DFT code (1 atoms): 28 s on 8 vCPUs (AMD EPYC).", "r²SCAN+rVV10 single points for the adatom's vibrations in the DFT code, 2 runs (65 atoms): 292 to 294 s each on 16 vCPUs (Intel Xeon, Intel Xeon 6975P-C).", "PBEsol relaxation of a bulk metal in the DFT code (1 atoms): 8 s on 8 vCPUs (AMD EPYC).", "PBEsol relaxation of a clean slab, 2 runs (64 atoms): 21 to 232 s each on 16 vCPUs (AMD EPYC).", "PBEsol single point of a clean slab, with the search for lower states, in the DFT code (64 atoms): 393 s on 16 vCPUs (Intel Xeon).", "PBEsol states of a free atom in the DFT code (1 atoms): 9 s on 8 vCPUs (AMD EPYC).", "PBEsol points that settle a minimum, and its search for lower states, in the DFT code, 2 runs (65 atoms): 236 to 284 s each on 16 vCPUs (Intel Xeon).", "PBEsol points that settle a saddle, and its search for lower states, in the DFT code (65 atoms): 643 s on 16 vCPUs (Intel Xeon).", "RPBE relaxation of a bulk metal in the DFT code (1 atoms): 8 s on 8 vCPUs (AMD EPYC).", "RPBE relaxation of a clean slab, 2 runs (64 atoms): 19 to 637 s each on 16 vCPUs (AMD EPYC, Intel Xeon).", "RPBE single point of a clean slab, with the search for lower states, in the DFT code (64 atoms): 309 s on 16 vCPUs (Intel Xeon).", "RPBE states of a free atom in the DFT code (1 atoms): 10 s on 8 vCPUs (AMD EPYC).", "RPBE points that settle a minimum, and its search for lower states, in the DFT code, 2 runs (65 atoms): 258 to 298 s each on 16 vCPUs (AMD EPYC).", "RPBE points that settle a saddle, and its search for lower states, in the DFT code (65 atoms): 494 s on 16 vCPUs (Intel Xeon)."]}